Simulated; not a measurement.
{"formula": "Mg6SeS5", "space_group": "C2/m", "property": "point defect", "of": {"defect": "Cl on S's site", "site": ["S", "4g", 0, 0.3336, 0]}, "method": {"name": "r²SCAN supercell at one k-point, searched from several starting structures in PBEsol, corrected for its size, and set against HSE06's band edges", "program": "VASP 6.6.1, with our DFT code for the band edges and the permittivity, and pydefect 0.10.1 for the correction", "known_error": "Twenty donors' levels were 0.15 eV from measured ones on average, but the seven deeper than 0.1 eV were 0.4 off and the worst 1.4; formation energies were 0.5 eV off for Schottky and Frenkel pairs, nearly all in halides, and a like calculation of neutral oxygen vacancies was 0.8 eV off."}, "notes": ["Aligned by the mean electrostatic potential, HSE06's valence-band top lies 0.41 eV below r²SCAN's, and its conduction-band bottom 0.07 eV below r²SCAN's, whose gap is 3.20 eV with the supercell's settings. Unless it is said below, a deep level stays put while those edges move, so its depth changes by that edge's shift.", "The remaining notes are on the crystal's structure and ground state.", "The gap in r²SCAN is typically 20 to 30% too narrow, by our tests."], "caution": "Some of these results are doubtful; see the notes after them.", "values": {"host_band_gap_eV": 3.54, "stable_charges": [1, 0], "transition_levels": [{"charges": "+1/0", "above_valence_band_eV": 3.52, "below_conduction_band_eV": 0.02, "kind": "shallow donor"}], "formation_energy_with_fermi_level_at_valence_band_top_eV": {"+1": -2.35, "0": 1.17}, "formation_energy_with_fermi_level_in_mid_gap_eV": -0.58, "growth_for_these_energies": {"favours_the_defect": "most", "chemical_potentials_from_elements_at_0_K_eV": {"Cl": -3.25, "S": -3.35}, "in_equilibrium_with": ["the phases into which the crystal would decompose, in its place", "elemental Mg", "solid MgSe from the Materials Project", "solid MgCl₂ from the Materials Project"]}}, "structure": {"cell": {"a": 6.43, "b": 11.138, "c": 6.428, "beta": 109.47}, "sites": [["Mg", "4i", 0.2568, 0, 0.7463], ["Mg", "8j", 0.245, 0.3293, 0.7475], ["Se", "2a", 0, 0, 0], ["S", "2d", 0, 0.5, 0.5], ["S", "4g", 0, 0.3336, 0], ["S", "4h", 0, 0.1667, 0.5]], "relaxed_in": "r²SCAN", "starting_structure": "a calculated one from the Alexandria database"}, "ground_state": {"method": "r²SCAN", "program": "our DFT code", "energy_above_hull_meV_per_atom": 9, "magnetic_order": "none"}, "notes_on_the_results": {"notes": ["Charges from +1 to −1 were calculated, in a supercell of 48 atoms whose images lie 9.8 Å apart. There, at one mean-value k-point, away from Γ, VASP relaxed eleven defect structures with PBEsol, and then, with r²SCAN, the best at each charge that the defect held. A relaxation stops, often at its first step in the second functional, once it is predicted to gain under 4 meV more in the first or 8 meV in the second, and that gain is counted. One that runs out of steps may have up to 50 meV left. The size correction (after Kumagai and Oba) uses a static permittivity of 15.3. Of three sites it is on the one that is lowest at a charge of +1, by 0.06 and 0.06 eV in PBEsol. Its other charges were started only there, and on another site its levels may differ.", "The level (+1/0) is shallow: no deeper state of its electron was found by a search that began in PBEsol, and a hydrogen-like model with a calculated band mass of 0.35 free-electron masses binds it by roughly 0.02 eV.", "At a charge of +1, it has 6 Mg at 2.76 Å, where S had 6 Mg at 2.61 Å.", "These energies put the crystal 9 meV per atom above its competing phases of other formulas, which is within the functional's error, so it is taken as level with them, which narrows the chemical potentials' range or fixes them.", "At a charge of −1 the extra electrons spread widely from each of the search's usual starting structures that settled in PBEsol, whose conduction band lies too low. So four distorted starting structures were relaxed again at a k-point where that band lies 0.43 eV higher. The lowest structure that kept those electrons localised was relaxed in r²SCAN at the usual k-point, and kept them there too.", "With the Fermi level at the valence-band top, the formation energy is 6.65 eV at a charge of −1. By these runs that charge is never stable, and in a larger cell the defect may not keep it.", "Cl₂ is taken as no richer than at 1000 K and 1 bar, and all else is at 0 K. With the Fermi level less than 2.35 eV above the valence-band top its energy is below zero, so it would form until it had pushed the Fermi level back.", "Only the nearest neighbours are listed, so longer bonds may be left out. HSE06 often makes so wide a gap too narrow, by a few tenths of an eV or, in the widest, by over 2 eV, so levels may lie further from one edge or both than is given, and one just inside the true gap may be missed. The edges' error also passes into the formation energies of charged states, and of those with a shallow or localised carrier."]}, "run_times": {"this_property": ["Our DFT code, r²SCAN single point (12 atoms, 36 k-points): 8 s on 4 vCPUs (AMD EPYC).", "Our DFT code, HSE06 single point with band energies (12 atoms, 3×3×3 k-mesh, bands at 3 k-points): 40 s on 16 vCPUs (AMD EPYC).", "Our DFT code, r²SCAN single point with band energies (12 atoms, 100 k-points, bands at 4 k-points): 9 s on 4 vCPUs (AMD EPYC).", "Our DFT code, r²SCAN DFPT Γ-point phonons, permittivity and Born charges with their ground state (12 atoms, 36 k-points, further k-points of its own for the field's response): 37 s on 16 vCPUs (AMD EPYC).", "pydefect, finite-size charge corrections, 11 runs: 1 to 4 s each on 4 vCPUs (AMD EPYC), summing to 20 s.", "Its runs, timed or not, include those on the perfect crystal, and any on an element, but not those behind its hull of competing phases."]}}